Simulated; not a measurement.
{"formula": "Y2ZnS4", "space_group": "Fd-3m", "property": "Seebeck coefficient against doping and temperature", "of": {"carriers": "electrons"}, "method": {"name": "Boltzmann equation at a constant relaxation time, on r²SCAN's bands with spin–orbit coupling", "program": "The DFT code and BoltzTraP2 26.3.1", "known_error": "In our only tests with gaps over 1 eV in r²SCAN, on three oxides and TiCoSb, whose gaps reach 2.2 eV, it fell short of all 14 measured coefficients, typically by a third."}, "notes": ["BoltzTraP2 interpolated the bands from 38 k-points that symmetry leaves distinct, and misses further points near the edges by about 1 meV.", "Each mass is that of one parabolic band with as many electrons and the same conductivity or Seebeck coefficient.", "While one sign of carrier conducts, the coefficient depends on how the relaxation time changes with energy, and not on its length. The second set of values has scattering in proportion to the density of states, which in doped crystals missed measurements by more, nearly always falling short, and sometimes had the wrong sign.", "The highest power factor is sought among the dopings of 10¹⁷ to 10²¹ per cm³ that give the coefficient the carriers' own sign, and leave the Fermi level within 0.5 eV of the gap.", "Doping only moves the Fermi level in the static crystal's bands, which is crude at 10²¹ per cm³. Phonon drag and polarons are left out, and whether the crystal can be so doped or so heated isn't calculated.", "The remaining notes are on the crystal's structure and ground state.", "A real form can lie above another if it is made at high pressure or temperature. DFT can also misrank two forms, as r²SCAN puts rutile above anatase, and hcp Co above bcc."], "caution": "Some of these results are doubtful; see the notes after them.", "structure": {"origin_choice": 2, "cell": {"a": 10.974}, "sites": [["Y", "16c", 0, 0, 0], ["Zn", "8b", 0.375, 0.375, 0.375], ["S", "32e", 0.2489, 0.2489, 0.2489]], "relaxed_in": "r²SCAN", "starting_structure": "a calculated one from the Materials Project"}, "values": {"net_doping_per_cm3": [1e+18, 1e+19, 1e+20, 1e+21], "seebeck_coefficient_microvolt_per_K": {"300 K": [-326, -146, -41, null], "600 K": [-418, -227, -80, null], "900 K": [-470, -280, -115, null]}, "seebeck_coefficient_with_scattering_by_density_of_states_microvolt_per_K": {"300 K": [-274, -105, -19, null], "600 K": [-363, -175, -42, null], "900 K": [-415, -223, -66, null]}, "conductivity_over_relaxation_time_1e18_per_ohm_m_s": {"300 K": [0.1, 0.97, 8.1, null], "600 K": [0.093, 0.91, 7.9, null], "900 K": [0.088, 0.86, 7.7, null]}, "undoped_seebeck_coefficient_microvolt_per_K": {"600 K": -533, "900 K": -354}, "undoped_seebeck_coefficient_with_scattering_by_density_of_states_microvolt_per_K": {"600 K": -889, "900 K": -598}, "undoped_conductivity_over_relaxation_time_1e18_per_ohm_m_s": {"600 K": 0.00018, "900 K": 0.01}, "undoped_carriers_of_each_sign_per_cm3": {"600 K": 1600000000000000.0, "900 K": 9.5e+16}, "fermi_level_above_the_conduction_band_bottom_eV": {"300 K": [-0.03, 0.05, 0.26, null], "600 K": [-0.12, 0.01, 0.25, null], "900 K": [-0.23, -0.04, 0.23, null]}, "conductivity_mass_in_electron_masses": {"300 K": [0.28, 0.29, 0.35, null], "600 K": [0.3, 0.31, 0.35, null], "900 K": [0.32, 0.33, 0.37, null]}, "seebeck_mass_in_electron_masses": {"300 K": [0.27, 0.27, 0.3, null], "600 K": [0.28, 0.28, 0.3, null], "900 K": [0.29, 0.29, 0.31, null]}, "highest_power_factor_over_relaxation_time_1e10_W_per_m_K2_s": {"300 K": 2.1, "600 K": 5.7, "900 K": 10}, "doping_at_that_power_factor_per_cm3": {"300 K": 1e+19, "600 K": 4e+19, "900 K": 7e+19}, "seebeck_coefficient_at_that_power_factor_microvolt_per_K": {"300 K": -134, "600 K": -134, "900 K": -133}, "gap_of_these_bands_eV": 1.06}, "ground_state": {"method": "r²SCAN", "program": "dft", "energy_above_hull_meV_per_atom": 59, "magnetic_order": "none"}, "notes_on_the_results": {"notes": ["The bands have a gap of 1.06 eV, against a gap of 1.09 eV without spin–orbit coupling.", "Within 0.3 eV of their bottom, the conduction bands have minima at Γ (one valley).", "The undoped values hang on the gap, and the coefficient above all on the assumption that electrons and holes have the same relaxation time. At 600 and 900 K they hold only for a perfect crystal, since a real one's defects can outnumber so few carriers. At 600 K the coefficient can be tens of μV/K off, since the sums count no state over 18 kT from the Fermi level. At 300 K the gap is too wide for the sums to give them.", "A null Seebeck coefficient at one doping is where the Fermi level would lie over 0.5 eV beyond the gap, which wasn't calculated.", "The remaining notes are on the crystal's structure and ground state.", "Another structure of this formula, one from the Materials Project in space group Pnma, lies 42 meV per atom below the crystal.", "At its size, the gap in r²SCAN is typically 20 to 40% too narrow, by our tests, and can be under half the real one."]}, "run_times": {"this_property": ["r²SCAN+SOC single point with band energies, 3 runs (14 atoms, 3×3×3 k-mesh): from 8 s (bands at 10 k-points) to 13 s (bands at 42 k-points) on 16 vCPUs (AMD EPYC), summing to 30 s.", "BoltzTraP2, band interpolation and Boltzmann transport (14 atoms, 8 bands, 38 irreducible k-points): 3 s on 4 vCPUs (Intel Xeon).", "BoltzTraP2, band interpolation and search for valleys (14 atoms, 8 bands, 38 irreducible k-points): 3 s on 4 vCPUs (Intel Xeon).", "Together these used 8.4 vCPU-minutes."]}}